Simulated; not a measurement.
{"property": "adsorption energy", "adsorbate": "HfCp(NMe2)3", "adsorbate_name": "(cyclopentadienyl)tris(dimethylamido)hafnium", "adsorbate_formula": "C11H23HfN3", "surface": "bare amorphous InGaZnO₄", "series": ["Adsorption of compounds of Hf on bare amorphous InGaZnO₄, changing the ligands"], "definition": "The energy of the slab with one adsorbate, less those of the relaxed clean slab and the free adsorbate, so that a negative one means binding. It has no zero-point, thermal or spin–orbit term.", "method": "Plane-wave PAW DFT, with a dipole correction and Gaussian smearing of 0.01 eV, extrapolated to none. r²SCAN+rVV10 relaxed the slabs at a cutoff of 570 eV with the Γ point. rev-vdW-DF2, RPBE-D3, HSE06-D3 and ωB97M-V are self-consistent single points on those structures, at 510 eV (570 for ωB97M-V). D3 is the dftd3 library's, with zero damping for RPBE and Becke–Johnson damping for HSE06. The free adsorbate is in a box, at Γ, relaxed from a conformer that the learned potential OrbMol chose. The DFT code's cutoffs are the middle of a smooth edge, and its single points have its search for lower electronic states. The slab's runs have no spin, and that with the adsorbate was tested for a magnetic state.", "slab": "The slab was cut from a glass that the learned potential PET-MAD-S 1.6 quenched from the melt, and that r²SCAN+rVV10 relaxed to zero stress. Its lower part is held, and carries three split water molecules. That potential placed the water, and annealed the slab, and r²SCAN+rVV10 then chose among several forms. Its cell has 51 O, 12 Zn, 12 In, 12 Ga and 6 H, and one adsorbate on one side, which is 0.86 per nm².", "search": "The learned potential PET-MAD with D3 and another learned potential proposed poses from 240 starts and 48 further moves. DFT took a few steps in 14 trials, and went on to relax 3. The search was for the whole molecule, and didn't look for its reactions, whose products may lie much lower. A further search with PET-MAD, from 80 more starts, let the molecule's ligands slip on its metal, and DFT's trials include its best whole poses. Starts were put in contact, so a barrier may lie between the gas and a structure here.", "known_errors": "Against 25 measured energies of small molecules on bare MgO, TiO₂ and ZnO, r²SCAN+rVV10 passed our check. It missed them by 0.12 eV on average (20% of their mean), always binding too strongly, and changes between like cases by 0.08 eV (23%). The other methods' errors in the energies were 9% in rev-vdW-DF2, 17% in RPBE-D3, 24% in HSE06-D3 and 19% in ωB97M-V. None of those adsorbates had Hf, so this case counts as unchecked. In 76 adsorptions of molecules on silicon and, less often, its oxide and nitride, mostly weak ones, the mean differences from our values corrected to CCSD(T) were 8% (0.05 eV) for r²SCAN+rVV10, 10% for rev-vdW-DF2, 12% for ωB97M-V, 15% for RPBE-D3 and 17% for HSE06-D3. In 70 random cases, two searches that were at least as thorough as this one differed by over 0.05 eV in five (by up to 1.2 eV, or about 50%), and in a sixth only one of them found a minimum with the molecule whole. So a lower structure is missed in a few per cent or more. In 25 cases, 1.3 to 2 times the area moved the energy by 0.02 eV on average (1%), and 0.19 at most. In 27 cases on nine crystalline faces, a slab half as thick again moved it by 0.01 eV on average (1%) and 0.08 at most, but on rutile TiO₂(110) the thickness moved it by up to 0.3 eV (12%). ", "notes": ["This is one patch of 1.2 nm² of one glass, whose sites differ from each other and from other patches'."], "adsorption_energy_eV": {"r²SCAN+rVV10": -3.61, "rev-vdW-DF2": -2.95, "RPBE-D3": -3.06, "HSE06-D3": -3.53, "ωB97M-V": -3.74}, "agreement": "The 5 functionals agree on the sign. They span 0.79 eV, or 22% of r²SCAN+rVV10's value.", "log10_of_the_desorption_rate_per_s": {"about": "Only an estimate, which takes the binding energy for the barrier. Its prefactor of 1e16 per second is assumed, and could be off by two or three powers of ten. Each 0.1 eV of error in the energy is about another, and r²SCAN+rVV10 mostly binds too strongly, so the true rate is probably higher, and may lie outside the range. A reaction may come first.", "150 °C": {"r²SCAN+rVV10": -27, "range_over_the_functionals": [-29, -19]}, "300 °C": {"r²SCAN+rVV10": -16, "range_over_the_functionals": [-17, -10]}}, "in_r²SCAN+rVV10": {"geometry": {"about": "A bond here is a distance within 0.4 Å of the sum of two covalent radii, or 0.3 Å with H.", "binding": "Its Hf is bonded to 1 O of the surface; 1 of its N is bonded to 1 Ga of the surface; 1 of its N is bonded to 1 Zn of the surface.", "bonds_to_the_surface": {"adsorbate Hf (which had bonds to 5 C and 3 N) to surface O (which had bonds to 2 Ga)": {"ang": [2.09], "bond_index_ICOBI": [0.61]}, "adsorbate N (which had bonds to 2 C and 1 Hf) to surface Ga (which had bonds to 4 O)": {"ang": [1.99], "bond_index_ICOBI": [0.58]}, "adsorbate N (which had bonds to 2 C and 1 Hf) to surface Zn (which had bonds to 3 O)": {"ang": [2.06], "bond_index_ICOBI": [0.28]}}, "height_of_its_lowest_C_over_the_outermost_O_ang": -0.33, "its_most_changed_bonds_free_and_adsorbed_ang": {"Hf–N": [[2.036, 2.345], [2.042, 2.247], [2.047, 2.076]], "Hf–C": [[2.535, 2.487], [2.559, 2.525], [2.512, 2.493], [2.554, 2.542]], "C–N": [[1.447, 1.481], [1.445, 1.47], [1.447, 1.471], [1.457, 1.48]]}, "largest_move_in_the_slab_but_for_H_ang": {"O": 0.83}, "shortest_distance_to_its_periodic_images_ang": 3.3}, "parts_of_the_energy_eV": {"straining_the_slab": 1.53, "straining_the_adsorbate": 2.1, "between_its_periodic_images_without_the_slab": -0.03, "joining_the_two_in_those_shapes": -7.21}, "rVV10's_term_within_the_whole_eV": -1.01, "bader_charges_e": {"net_on_the_adsorbate's_atoms": 0.26, "at_its_closest_bonds_before_and_after": {"adsorbate Hf (which had bonds to 5 C and 3 N)": [2.35, 2.43], "surface O (which had bonds to 2 Ga)": [-1.22, -1.33], "surface Ga (which had bonds to 4 O)": [1.89, 1.89], "adsorbate N (which had bonds to 2 C and 1 Hf)": [-1.25, -1.24]}}, "dipole_of_the_free_adsorbate_debye": 0.21, "shift_of_the_vacuum_level_on_adsorption_eV": -1.3, "other_relaxed_structures": [{"binding": "Its Hf is bonded to 1 O of the surface; 2 of its N are each bonded to 1 Ga of the surface.", "closest_bonds": ["adsorbate Hf (which had bonds to 5 C and 3 N) to surface O (which had bonds to 2 Ga), 2.03 Å", "adsorbate N (which had bonds to 2 C and 1 Hf) to surface Ga (which had bonds to 4 O), 2.01 Å"], "energy_from_the_same_zero_eV": -3.14}], "structure": {"about": "In Å, from the slab's nearest atom, with z along the outward normal.", "cell_ang": [[10.829, 0.0, 0.0], [0.318, 10.751, 0.0], [0.0, 0.0, 35.0]], "adsorbate": ["Hf 0.79 0.67 3.00", "C 2.08 0.05 5.10", "C 0.93 0.74 5.52", "C -0.20 -0.04 5.17", "C 0.27 -1.22 4.54", "C 1.68 -1.16 4.49", "H 3.09 0.40 5.22", "H 0.92 1.71 6.00", "H -1.24 0.22 5.35", "H -0.34 -2.02 4.16", "H 2.33 -1.89 4.04", "C 3.21 2.77 2.90", "N 2.75 1.50 2.30", "C 3.88 0.57 2.43", "H 3.40 2.64 3.98", "H 4.14 3.12 2.43", "H 2.48 3.56 2.77", "H 3.59 -0.44 2.15", "H 4.75 0.90 1.83", "H 4.25 0.53 3.47", "C 0.12 3.56 2.26", "N 0.06 2.58 3.34", "C -0.65 3.21 4.44", "H 0.55 3.14 1.35", "H -0.87 3.95 2.00", "H 0.73 4.43 2.55", "H -1.59 3.64 4.09", "H -0.88 2.51 5.24", "H -0.06 4.03 4.87", "C -1.84 -0.85 2.02", "N -1.09 0.37 1.62", "C -2.05 1.47 1.47", "H -2.65 -1.05 1.32", "H -1.17 -1.71 2.05", "H -2.29 -0.72 3.01", "H -2.92 1.14 0.90", "H -1.60 2.32 0.96", "H -2.41 1.82 2.45"], "nearest_atoms_of_the_slab": ["Ga 0.00 0.00 0.00", "Zn 2.49 1.86 0.30", "O 1.17 -0.81 1.57", "O -4.38 -0.28 0.01", "O 3.68 -2.25 0.79", "O 0.71 1.63 -0.51", "O -2.66 5.05 0.84", "Zn 4.77 -0.99 0.07", "O -0.06 4.66 -0.67", "O 4.79 5.56 1.79", "Zn -5.10 1.37 -0.64", "Zn -3.03 -0.46 -1.34", "O 2.79 3.72 -0.20", "O 3.74 0.55 -0.75", "Ga 1.85 -2.14 0.50", "O -2.23 3.42 -1.71", "Ga 1.68 5.15 -0.54", "O -1.16 -0.54 -1.40", "Ga -1.90 5.02 -0.78", "In 6.22 4.77 0.61", "In -0.14 2.93 -1.94", "O 5.59 3.21 -0.57", "O -4.07 1.26 -2.33", "O 2.25 6.70 0.33", "O 1.21 -1.24 -0.92"]}}, "orbital_levels_from_the_vacuum_eV": {"about": "A thin slab's edges differ from a thick crystal's, and may be those of either face. An empty level within 1.2 eV of the vacuum is left out.", "r²SCAN+rVV10": {"clean_slab_over_the_whole_zone": {"highest_filled": -7.22, "lowest_empty": -5.28}, "free_adsorbate": {"highest_filled": -4.55}, "with_the_adsorbate_on_the_mesh": {"highest_filled": -4.9, "lowest_empty": -3.94, "shares_of_those_on_the_adsorbate": [0.96, 0.02]}}, "HSE06": {"clean_slab_over_the_whole_zone": {"highest_filled": -8.01, "lowest_empty": -4.99}, "free_adsorbate": {"highest_filled": -5.15}, "with_the_adsorbate_on_the_mesh": {"highest_filled": -5.44, "lowest_empty": -3.65, "shares_of_those_on_the_adsorbate": [0.96, 0.02]}}}, "runs_below": "They are those on the slab with its adsorbate, and any that ran out of memory. The references' had like inputs, and are left out with their warnings. The first steps were stopped after six on purpose, which the DFT code can call a failure.", "run_times": ["run in the DFT code that needed more memory, 4 runs: 83 to 336 s each on 8 vCPUs (AMD EPYC, Intel Xeon).", "relaxations with a learned potential, and not DFT (131 atoms): 65 s on one shared H100.", "search for poses with the learned potential PET-MAD-S 1.6.0 and D3, 2 runs (131 atoms): 1,303 to 1,686 s each on 16 vCPUs (AMD EPYC, Intel Xeon).", "r²SCAN+rVV10 first steps from several poses in the DFT code, 4 runs (131 atoms): 441 to 597 s each on 8 vCPUs (AMD EPYC, Intel Xeon).", "r²SCAN+rVV10 relaxation, 3 runs (131 atoms): 190 to 893 s each on 8 vCPUs (AMD EPYC, Intel Xeon).", "r²SCAN+rVV10 single point, 2 runs (131 atoms): 107 to 169 s each on 16 vCPUs (AMD EPYC).", "rev-vdW-DF2 and RPBE single points (131 atoms): 107 s on 8 vCPUs (AMD EPYC).", "HSE06 single point (131 atoms): 455 s on 8 vCPUs (Intel Xeon).", "ωB97M-V single point (131 atoms): 708 s on 16 vCPUs (AMD EPYC)."]}